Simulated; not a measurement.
{"formula": "La2Rh3IrSb4", "space_group": "P-4m2", "property": "Bader charges", "method": {"name": "r²SCAN, with Bader's analysis of the density", "program": "our DFT code", "known_error": "In our tests on over 100 crystals, our DFT code's and VASP's mean charges of an element differed by 0.01 e in the median, and by about 0.3 e at most, in perchlorates, where our DFT code's match a calculation with all the electrons."}, "notes": ["Sites are numbered by element in the order of the structure's list, and are given only where an element's atoms differ by 0.05 e or more.", "A Bader charge is not an oxidation state: in a salt it's usually smaller, and in an alloy it also counts how the atoms share the space.", "Our own script averages the atoms' charges, and gives any maximum of the density on a bond between two like atoms of a non-metal or metalloid to those atoms.", "Electrons between the atoms, as in an electride, count as an atom's unless the density has a maximum there.", "The values leave out spin–orbit coupling.", "The remaining notes are on the crystal's structure and ground state.", "The magnetic orders were compared without spin–orbit coupling, which is strong on Rh, and can change which is lowest."], "caution": "The crystal's structure or ground state is in some doubt; see the notes after the results.", "values": {"mean_charges_e": {"La": 1.59, "Rh": -0.85, "Ir": -1.04, "Sb": 0.1}, "charges_of_unlike_sites_e": {"Rh1": -0.61, "Rh2": -0.96}, "mean_basin_volumes_Å3": {"La": 22.3, "Rh": 20.8, "Ir": 23.6, "Sb": 21.8}}, "structure": {"cell": {"a": 4.558, "c": 10.483}, "sites": [["La", "2g", 0, 0.5, 0.2461], ["Rh", "1a", 0, 0, 0], ["Rh", "2g", 0, 0.5, 0.6212], ["Ir", "1b", 0.5, 0.5, 0], ["Sb", "1c", 0.5, 0.5, 0.5], ["Sb", "1d", 0, 0, 0.5], ["Sb", "2g", 0, 0.5, 0.8679]], "relaxed_in": "r²SCAN", "starting_structure": "a calculated one from the Alexandria database"}, "ground_state": {"method": "r²SCAN", "program": "our DFT code", "energy_above_hull_meV_per_atom": 16, "magnetic_order": "ferromagnetic", "kind_of_order_is_decided_in_this_method": false}, "notes_on_the_results": {"notes": ["The remaining notes are on the crystal's structure and ground state.", "The magnetic order is undecided, since the lowest states are too close to rank with confidence. DFT often gives a metal weak moments that the real one lacks, so this one's may not be real."]}, "run_times": {"this_property": ["Our DFT code, r²SCAN single point with Bader charges (10 atoms, 512 k-points, spin-polarised): 57 s on 16 vCPUs (AMD EPYC)."]}}